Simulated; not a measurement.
{"formula": "Ba4Mn3O10", "space_group": "Cmce", "property": "relaxed structure and formation energy", "method": {"name": "r²SCAN+U (U = 1.7 eV on Mn)", "program": "dft", "known_error": "On oxides and halides with a U in our tests, it missed measured formation enthalpies by 0.03 eV per atom and volumes by 1% on average. Its competing phases and elements may have used any of our builds. Put on one zero, their energies agreed within 0.13 meV per atom in nine of ten, but about one magnetic run in fifty ended in another state."}, "notes": ["A learned potential took the relaxation's first steps, and DFT finished it. No distortion of lower symmetry was looked for, except any that an order of spins or orbitals brings, so the crystal may be unstable against one.", "The hull is built from a list of measured and predicted phases of these elements, in the same method. Most of those were relaxed by a learned potential and then loosely by DFT, which in a few left the potential's cell as it was.", "The energies of the metals with a U, and of O₂, F₂ and Cl₂, each have a shift that is fitted to measured formation enthalpies.", "A label such as Ba1 counts that element's sites, in the structure's order.", "The formation energy is relative to bcc Ba, Mn's fitted energy and O₂'s fitted energy.", "Our list of phases has no other structure of this formula, so none was compared.", "In our tests on oxides, the gap in r²SCAN with a U missed measured ones by 0.5 eV on average, and was about as often too wide as too narrow.", "r²SCAN+U can choose the wrong magnetic order, or give one to a crystal that really has none."], "caution": "Some of these results are doubtful; see the notes after them.", "structure": {"cell": {"a": 5.692, "b": 13.131, "c": 12.782}, "sites": [["Ba", "8f", 0, 0.0385, 0.3587], ["Ba", "8f", 0, 0.2442, 0.111], ["Mn", "4a", 0, 0, 0], ["Mn", "8f", 0, 0.1239, 0.8472], ["O", "8e", 0.25, 0.383, 0.25], ["O", "8f", 0, 0.0331, 0.1447], ["O", "8f", 0, 0.2384, 0.3535], ["O", "16g", 0.2193, 0.1027, 0.9619]], "relaxed_in": "r²SCAN+U (U = 1.7 eV on Mn)", "before_relaxation": {"source": "a calculated one from the Materials Project", "space_group": "Cmce", "cell": {"a": 5.711, "b": 13.206, "c": 12.801}, "sites": [["Ba", "8f", 0, 0.0379, 0.3586], ["Ba", "8f", 0, 0.2439, 0.1109], ["Mn", "4a", 0, 0, 0], ["Mn", "8f", 0, 0.1248, 0.8471], ["O", "8e", 0.25, 0.3853, 0.25], ["O", "8f", 0, 0.0334, 0.144], ["O", "8f", 0, 0.2392, 0.3522], ["O", "16g", 0.2184, 0.1025, 0.9618]]}}, "values": {"formation_energy_eV_per_atom": -2.608, "energy_above_hull_meV_per_atom": 0, "band_gap_eV": 2.45, "gap_is_direct": true, "least_direct_gap_eV": 2.45, "density_g_per_cm3": 6.08, "volume_Å3_per_atom": 14.05, "magnetic_order": "antiferromagnetic", "kind_of_order_is_decided_in_this_method": true, "net_moment_μB_per_formula_unit": 0.0, "dimensions_of_bonding": 3, "is_polar": false, "nearest_neighbours_Å": {"Mn–O": 1.81, "Ba–O": 2.63}, "neighbours": {"Ba1": "10 O at 2.63 to 2.92 Å", "Ba2": "11 O at 2.73 to 3.30 Å", "Mn1 and Mn2": "6 O at 1.81 to 2.06 Å [MnO₆ octahedron, uneven bonds, angles 80 to 98°]", "O1": "2 Mn at 1.89 Å (174° apart) and 4 Ba (2 at 2.85 and 2 at 2.92 Å)", "O2 and O4": "2 Mn at 1.90 to 2.06 Å (80 to 83° apart) and 4 Ba at 2.73 to 2.94 Å", "O3": "1 Mn at 1.81 Å and 5 Ba at 2.63 to 3.30 Å"}, "shortest_distances_of_other_pairs_Å": {"Mn–Mn": 2.54, "Ba–Mn": 3.37, "Ba–Ba": 3.75}, "lowest_mixture_of_other_formulas": [{"formula": "Ba6Mn5O16", "space_group": "Cmce", "share_of_atoms": 0.953, "formation_energy_eV_per_atom": -2.586, "structure_is_from": "the Materials Project"}, {"formula": "BaO", "space_group": "Fm-3m", "share_of_atoms": 0.047, "formation_energy_eV_per_atom": -2.833, "structure_is_from": "the Materials Project"}], "energy_above_that_mixture_meV_per_atom": -10}, "notes_on_the_results": {"notes": ["Through its 10 O, Ba1 shares faces with 7 Ba and 5 Mn, an edge with 1 Ba, and corners with 6 Ba and 4 Mn. Through its 11 O, Ba2 shares faces with 8 Ba and 5 Mn, an edge with 1 Ba, and corners with 8 Ba and 3 Mn. Through its 6 O, Mn1 shares faces with 6 Ba and 2 Mn, and corners with 6 Ba. Through its 6 O, Mn2 shares faces with 7 Ba and 1 Mn, and corners with 4 Ba and 2 Mn (Mn–O–Mn 174°).", "The relaxed crystal is itself among the listed phases, one from the Materials Project, and the Materials Project or the COD lists a sample in its space group.", "In rougher runs, whose k-points may differ, another magnetic order lies only 2.0 meV per Mn above the one that is given, and has a gap in r²SCAN+U that is about 0.3 eV narrower.", "Occupations of the d shells' natural orbitals, out of 1 for each spin, with U = 1.7 eV on Mn: Mn1, majority 0.99 × 3, 0.49, 0.48 and minority 0.34 × 2, 0.14 × 2, 0.13; Mn2, majority 0.99 × 3, 0.49, 0.46 and minority 0.33, 0.31, 0.16 × 2, 0.15.", "The band gap is direct, at the zone-boundary point k = (0, 0, 0.5). The valence bands are as high at Γ, to within 0.01 eV. Here k is in the reciprocal axes of the conventional cell."]}, "run_times": {"relaxation_and_ground_state": ["The learned potential PET-OMat, first guess at the structure, which DFT may not use (34 atoms): 9 s on 4 vCPUs (AMD EPYC).", "r²SCAN+U single point, 4 runs (34 atoms): from 25 s (24 k-points, spin-polarised, light settings) to 3.3 min (80 k-points, spin-polarised) on 4 vCPUs, summing to 5.0 min.", "r²SCAN+U single point, 19 runs (spin-polarised): from 9 s (34 atoms, 24 k-points, light settings) to 39 s (34 atoms, 80 k-points) on 16 vCPUs, summing to 6.3 min.", "r²SCAN+U relaxation (34 atoms, 24 k-points, spin-polarised, 6 steps): 49 s on 4 vCPUs (AMD EPYC 9R05).", "r²SCAN+U relaxation, 2 runs (34 atoms, 24 k-points, spin-polarised): 28 s (5 steps) and 58 s (6 steps) on 16 vCPUs (AMD EPYC).", "r²SCAN+U single point with band energies, 2 runs (34 atoms, 80 k-points, spin-polarised): 39 s (bands at 21 k-points) and 61 s (bands at 62 k-points) on 16 vCPUs (AMD EPYC).", "Together these used 2.9 vCPU-hours."]}}